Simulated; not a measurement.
{"formula": "Cs2BiInBr6", "space_group": "P2_1/c", "property": "refractive index and optical absorption", "method": {"name": "r²SCAN with spin–orbit coupling, by independent particles, with the shift that would give HSE06's gap without the coupling, and without excitons, local fields or phonons", "program": "dft", "known_error": "In our tests it missed 15 measured gaps of compounds of Tl, Pb or Bi by 0.4 eV on average, mostly too low, and eight refractive indices were 4% too high."}, "notes": ["Each transition is smeared by 0.1 eV, which limits how well an onset is placed.", "The remaining notes are on the crystal's structure and ground state.", "The ground state's two gaps alone don't show whether spin–orbit coupling has inverted the bands.", "Without spin–orbit coupling, the gap in r²SCAN+rVV10 of a compound of Pb, Bi or Po can be far wider than the real one, as it is in PbTe and Bi₂Te₃.", "With spin–orbit coupling a gap in r²SCAN+rVV10 is usually too narrow, unless the bands are inverted, so it needn't be nearer the real one than the gap without."], "structure": {"cell": {"a": 7.873, "b": 8.494, "c": 14.175, "beta": 124.13}, "sites": [["Cs", "4e", 0.2213, 0.0694, 0.7479], ["Bi", "2a", 0, 0, 0], ["In", "2d", 0.5, 0, 0.5], ["Br", "4e", 0.1547, 0.2124, 0.4699], ["Br", "4e", 0.268, 0.685, 0.4676], ["Br", "4e", 0.301, 0.0045, 0.2412]], "relaxed_in": "r²SCAN+rVV10", "starting_structure": "a calculated one from the Alexandria database"}, "values": {"refractive_index_at_long_wavelengths": 2.65, "electronic_permittivity": 7.04, "refractive_index_at_589_nm": 2.21, "refractive_index_at_589_nm_by_polarisation": {"along a": 2.02, "along b": 2.13, "perpendicular to the ab plane": 2.45}, "birefringence_at_long_wavelengths": 0.234, "birefringence_at_589_nm": 0.432, "abbe_number": null, "onset_of_direct_absorption_at_1_per_μm_eV": 0.54, "onset_above_band_gap_eV": 0.0, "onset_of_direct_absorption_at_10_per_μm_eV": 1.67, "direct_absorption_at_589_nm_per_μm": 24, "efficiency_of_an_ideal_solar_cell_0.5_μm_thick_by_direct_absorption_percent": 13.6}, "ground_state": {"method": "r²SCAN+rVV10", "program": "dft", "energy_above_hull_meV_per_atom": 66, "magnetic_order": "none"}, "notes_on_the_results": {"notes": ["Every transition is moved up by 0.26 eV, which without the coupling would make the least direct gap 1.48 eV, as in HSE06. The coupling narrows r²SCAN's least direct gap by 0.94 eV, to 0.29 eV, which the shift makes 0.54 eV. It narrows r²SCAN's band gap by 0.94 eV, and the same change turns the 1.48 eV in HSE06 into 0.54 eV.", "Up to 8 eV, the mean ε₂, smoothed by 0.1 eV, has peaks of 5.2 at 1.9 eV, 3.8 at 3.4 eV and 3.2 at 5.4 eV.", "Light of 589 nm lies above the direct gap, so the index there is the real part of a complex one, which we haven't tested and which can change fast with the wavelength. The mean index doesn't rise from 656 nm to 486, where it is 2.51 and 1.62, so it has no Abbe number.", "Sunlight (AM1.5G) offers 65.2 mA/cm² above the band gap of 0.54 eV, of which a film 500 nm thick on a mirror, with no reflection at its front, absorbs 53.6. With only the radiative loss of a perfect absorber with that gap, a film's efficiency would be 13.6%.", "Without the coupling, by the same functional and shift, absorption would reach 1 per μm at 1.48 eV, which is at its band gap of 1.48 eV; at 589 nm the absorption would be 7.0 per μm and the index 2.73; a film's efficiency would be 29.1%."]}, "run_times": {"this_property": ["r²SCAN single point (20 atoms, 12 k-points): 18 s on 4 vCPUs (Intel Xeon).", "r²SCAN single point (20 atoms, 60 k-points): 9 s on 16 vCPUs (AMD EPYC).", "r²SCAN single point with band energies, 2 runs (20 atoms, 12 k-points): 7 s (bands at 11 k-points) and 12 s (bands at 55 k-points) on 16 vCPUs (AMD EPYC).", "HSE06 single point with band energies (20 atoms, 18 k-points, bands at 3 k-points): 38 s on 32 vCPUs (Intel Xeon).", "r²SCAN+SOC single point with band energies (20 atoms, 12 k-points, with a search for the band edges over many further k-points): 36 s on 16 vCPUs (Intel Xeon).", "r²SCAN+SOC ground state and band symmetries (20 atoms, 32 k-points): 3.2 min on 16 vCPUs (AMD EPYC).", "r²SCAN+SOC single point with independent-particle optics (20 atoms, 24 k-points, 192-point k-mesh for the optics, 438 bands): 12 min on 16 vCPUs (Intel Xeon).", "r²SCAN single point with independent-particle optics (20 atoms, 24 k-points, 192-point k-mesh for the optics, 219 bands): 40 s on 16 vCPUs (AMD EPYC).", "r²SCAN single point with independent-particle optics (20 atoms, 24 k-points, 12-point k-mesh for the optics, 219 bands, k·p interpolation between the k-points): 2.9 min on 4 vCPUs (Intel Xeon).", "Together these used 5.2 vCPU-hours."]}}